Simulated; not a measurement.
{"formula": "C8HCsN4O2", "space_group": "P-1", "property": "dielectric response", "method": {"name": "r²SCAN perturbation theory for the field, and r²SCAN+rVV10 finite displacements for the vibrations, at 0 K", "program": "dft"}, "notes": ["Harmonic stretches of bonds to H lie several per cent above the real ones.", "Any group that turns in the real crystal, and would add to the static permittivity, is held here in one orientation.", "The indices and the reflectance, at normal incidence, hold well below the gap and above the vibrations, and the polarisability is by Clausius and Mossotti's relation. A single permittivity is a mean over directions, and the single index and the reflectance follow from the mean electronic permittivity. The principal indices are listed lowest first, and the birefringence is their spread.", "Tensors have x along a and y in the plane of a and b, and a Born tensor is that of the atom at its site's listed position, with a row for each direction of the field. An element's sites are numbered in the structure's order.", "The listed frequencies are harmonic, at Γ and transverse, with each degenerate set given once. Stability away from Γ wasn't calculated.", "The remaining notes are on the crystal's structure and ground state.", "The gap in r²SCAN+rVV10 is typically 20 to 30% too narrow, by our tests."], "structure": {"cell": {"a": 5.764, "b": 9.14, "c": 9.447, "alpha": 111.22, "beta": 89.5, "gamma": 101.67}, "sites": [["Cs", "2i", 0.1181, 0.2827, 0.0066], ["C", "2i", 0.2065, 0.3638, 0.456], ["C", "2i", 0.2571, 0.9293, 0.5864], ["C", "2i", 0.2931, 0.7377, 0.3568], ["C", "2i", 0.3514, 0.4683, 0.719], ["C", "2i", 0.3652, 0.3637, 0.5685], ["C", "2i", 0.4191, 0.0887, 0.2519], ["C", "2i", 0.446, 0.8552, 0.6095], ["C", "2i", 0.4753, 0.7378, 0.4712], ["O", "2i", 0.1843, 0.0422, 0.678], ["O", "2i", 0.2601, 0.6543, 0.2225], ["N", "2i", 0.0792, 0.3617, 0.3605], ["N", "2i", 0.171, 0.8529, 0.435], ["N", "2i", 0.3044, 0.0368, 0.1374], ["N", "2i", 0.3302, 0.5544, 0.8413], ["H", "2i", 0.0409, 0.8867, 0.3871]], "relaxed_in": "r²SCAN+rVV10", "starting_structure": "a measured one from the Crystallography Open Database"}, "values": {"static_permittivity": 4.85, "electronic_permittivity": 3.04, "ionic_permittivity": 1.82, "refractive_index": 1.74, "principal_refractive_indices": [1.464, 1.77, 1.958], "birefringence": 0.494, "reflectance_below_the_gap": 0.073, "electronic_polarisability_Å3_per_formula_unit": 21.9, "static_permittivity_tensor": [[5.3, -1.18, -0.31], [-1.18, 4.49, 0.62], [-0.31, 0.62, 4.77]], "electronic_permittivity_tensor": [[3.23, -0.69, -0.07], [-0.69, 2.7, 0.39], [-0.07, 0.39, 3.18]], "born_charges_e": [{"site": "Cs", "mean": 1.48, "tensor": [[1.27, -0.01, 0], [-0.01, 1.27, 0.2], [0.1, 0.07, 1.89]]}, {"site": "C1", "mean": 0.49, "tensor": [[0.95, -0.15, 0.89], [-0.38, 0.45, -0.69], [0.17, -0.12, 0.07]]}, {"site": "C2", "mean": 1.98, "tensor": [[2.92, -1.47, 0.02], [-1.62, 1.73, 0.39], [-0.33, 0.51, 1.29]]}, {"site": "C3", "mean": 1.55, "tensor": [[1.54, -0.67, 0.06], [-0.74, 1.06, 0.53], [-0.24, 0.6, 2.05]]}, {"site": "C4", "mean": 0.65, "tensor": [[0.23, -0.18, -0.63], [-0.03, 0.41, 0.64], [-0.26, 0.42, 1.31]]}, {"site": "C5", "mean": -0.78, "tensor": [[-1.04, 0.68, 0.11], [0.85, -0.74, -0.18], [0.65, -0.56, -0.55]]}, {"site": "C6", "mean": 0.53, "tensor": [[0.26, 0.12, 0.37], [0.22, 0.16, 0.16], [0.6, -0.05, 1.17]]}, {"site": "C7", "mean": -1.18, "tensor": [[-1.56, 1.01, 0.64], [0.88, -0.91, -0.73], [0.14, -0.36, -1.06]]}, {"site": "C8", "mean": 0.74, "tensor": [[0.68, -0.85, -1.65], [-0.72, 0.97, 1.22], [-1.09, 0.81, 0.58]]}, {"site": "O1", "mean": -1.61, "tensor": [[-2.06, 1.28, 0.76], [1.14, -1.62, -0.73], [0.5, -0.55, -1.15]]}, {"site": "O2", "mean": -1.07, "tensor": [[-0.83, 0.15, -0.36], [0.16, -0.72, -0.21], [-0.19, -0.22, -1.67]]}, {"site": "N1", "mean": -0.68, "tensor": [[-0.91, 0.08, -0.41], [0.24, -0.65, 0.36], [0.06, 0.03, -0.48]]}, {"site": "N2", "mean": -1.27, "tensor": [[-1.56, 0.47, -0.45], [0.67, -0.92, -0.08], [0.06, -0.35, -1.34]]}, {"site": "N3", "mean": -0.75, "tensor": [[-0.56, -0.05, -0.16], [-0.1, -0.59, -0.16], [-0.38, -0.04, -1.09]]}, {"site": "N4", "mean": -0.85, "tensor": [[-0.71, 0.11, 0.42], [0.07, -0.63, -0.4], [0.16, -0.15, -1.2]]}, {"site": "H", "mean": 0.76, "tensor": [[1.38, -0.52, 0.39], [-0.62, 0.74, -0.33], [0.04, -0.07, 0.17]]}], "infrared_active_frequencies_cm-1": [46, 57, 75, 85, 94, 108, 125, 127, 143, 152, 173, 182, 222, 259, 263, 385, 425, 453, 481, 492, 498, 566, 596, 622, 632, 661, 746, 749, 790, 820, 896, 1001, 1114, 1231, 1249, 1351, 1429, 1438, 1585, 1697, 1770, 2243, 2254, 2274, 3173], "permittivity_that_each_adds": [0.16, 0.45, 0.01, 0.33, 0.13, 0.11, 0.01, 0.01, 0.06, 0.03, 0.1, 0.03, 0.01, 0.0, 0.01, 0.03, 0.01, 0.0, 0.0, 0.0, 0.0, 0.0, 0.01, 0.01, 0.0, 0.07, 0.01, 0.0, 0.0, 0.02, 0.0, 0.01, 0.0, 0.0, 0.0, 0.04, 0.01, 0.0, 0.04, 0.04, 0.01, 0.0, 0.01, 0.0, 0.02], "other_optical_frequencies_cm-1": [35, 51, 57, 69, 80, 95, 106, 114, 120, 123, 141, 159, 184, 191, 195, 212, 257, 267, 375, 421, 447, 482, 491, 498, 561, 601, 624, 631, 657, 736, 750, 791, 793, 897, 1002, 1119, 1232, 1249, 1346, 1427, 1452, 1585, 1694, 1770, 2241, 2256, 2275, 3148], "highest_polar_longitudinal_frequency_cm-1": 3205}, "ground_state": {"method": "r²SCAN+rVV10", "program": "dft", "energy_above_hull_meV_per_atom": 283, "magnetic_order": "none"}, "notes_on_the_results": {"notes": ["Of the 1.82 that the ions add to the mean permittivity, 0.45 comes from the vibration at 57 cm⁻¹ (kinetic energy 51% Cs, 24% C and 17% N), 0.33 from that at 85 cm⁻¹ (45% Cs, 22% N, 22% C and 10% O) and 0.16 from that at 46 cm⁻¹ (45% Cs, 26% C, 16% N and 12% O). The polar vibrations' mean frequency, weighted by what each adds and taken over inverse squares, is 78 cm⁻¹.", "The lowest optical vibration's kinetic energy is 89% Cs, and the highest one's 92% H.", "The structure's symmetry forbids piezoelectricity."], "on_the_method": {"known_error": "In our tests against measurements, in r²SCAN, electronic permittivities of main-group and closed-shell compounds were typically 4% too high (65 crystals), and static ones under 20 were 4% off (85, mostly measured at room temperature), but no tested crystal was molecular or hydrogen-bonded."}}, "run_times": {"this_property": ["r²SCAN+rVV10 finite-difference Γ-point phonons with their ground state (32 atoms, 45 k-points): 17 min on 16 vCPUs (Intel Xeon).", "r²SCAN DFPT permittivity and Born charges with their ground state (32 atoms, 45 k-points, further k-points of its own for the field's response): 57 s on 16 vCPUs (Intel Xeon).", "Together these used 4.9 vCPU-hours."]}}